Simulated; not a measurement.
{"formula": "La2CdO4", "space_group": "C2/m", "property": "effective masses", "method": {"name": "r²SCAN without spin–orbit coupling or phonons, as the bare bands' conductivity masses, averaged over each edge's carriers at 300 K", "program": "The DFT code and BoltzTraP2 26.3.1", "known_error": "We have no test on bands as narrow as its holes', whose masses depend strongly on the functional, and whose real carriers often hop as small polarons, while in our tests the electrons' masses of 12 semiconductors were 8% off HSE06's."}, "notes": ["A carrier's mass is the harmonic mean over directions.", "The distance to the next band is the least at one k-point, among the states within 0.1 eV of the edge.", "Coordinates of k are in the reciprocal axes of the conventional cell.", "The remaining notes are on the crystal's structure and ground state.", "The gap in r²SCAN is typically 20 to 30% too narrow, by our tests."], "structure": {"cell": {"a": 14.32, "b": 3.829, "c": 10.565, "beta": 121.81}, "sites": [["La", "4i", 0.1134, 0, 0.4552], ["La", "4i", 0.3428, 0, 0.1879], ["Cd", "4i", 0.352, 0, 0.7925], ["O", "4i", 0.0812, 0, 0.6532], ["O", "4i", 0.2548, 0, 0.3664], ["O", "4i", 0.295, 0, 0.9353], ["O", "4i", 0.4568, 0, 0.7125]], "relaxed_in": "r²SCAN", "starting_structure": "a calculated one, made by putting other elements into a structure from the Materials Project or the Crystallography Open Database and relaxing it with the learned potential PET-OMat"}, "values": {"electron_mass_mₑ": 0.73, "electron_masses_by_direction_mₑ": {"along b": 0.67, "at 8° from [10−1]": 0.7, "at 12° from [101]": 0.82}, "electron_density_of_states_mass_mₑ": 0.7, "effective_density_of_conduction_states_at_300_K_per_cm3": 1.5e+19, "conduction_bottom_at": "Γ", "distance_to_the_next_conduction_band_eV": 1.62, "hole_mass_mₑ": 3.5, "hole_masses_by_direction_mₑ": {"at 7° from a": 2.3, "along b": 4.3, "at 7° from the normal to the ab plane": 5.6}, "hole_density_of_states_mass_mₑ": 6.6, "effective_density_of_valence_states_at_300_K_per_cm3": 4.3e+20, "valence_top_at": "zone-boundary point k = (0, 0, 0.5)", "distance_to_the_next_valence_band_eV": 0.02}, "ground_state": {"method": "r²SCAN", "program": "dft", "energy_above_hull_meV_per_atom": 41, "magnetic_order": "none"}, "notes_on_the_results": {"notes": ["The valence band comes within 0.02 eV of its top at Γ too."]}, "run_times": {"this_property": ["r²SCAN single point with band energies, 5 runs (14 atoms, 48 k-points): from 12 s (bands at 67 k-points) to 37 s (bands at 320 k-points) on 16 vCPUs (Intel Xeon), summing to 1.7 min.", "BoltzTraP2, band interpolation and Boltzmann transport (14 atoms, 7 bands, 581 irreducible k-points): 6 s on 4 vCPUs (Intel Xeon).", "Together these used 28 vCPU-minutes."]}}